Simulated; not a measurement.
{"material": "amorphous C₈₃N₉Si₈ at 2.709 g/cm³", "family": "covalent amorphous films", "design": {"base": "C", "second": "N", "second_percent": 9, "third": "Si", "third_percent": 8, "fourth": null, "fourth_percent": 0, "packing": 81}, "nominal_atomic_percent": {"C": 83.0, "N": 9.0, "Si": 8.0}, "method": "One cell of this glass, which learned potentials quenched from the melt and DFT then relaxed. One cell's values scatter about the glass's. Springs hindered gas molecules from forming while it was hot, and where there is Si they also hinder any O from bonding to C or H. The density is an input. So fast a quench leaves far more dangling bonds than a real film has, and the composition may really crystallise or unmix. VASP then calculated the cells in r²SCAN+rVV10 at one k-point, without spin. A cell counts as relaxed if no force is over 0.15 eV/Å. A learned potential proposes how the ions follow a strain or a field, and directions in which it slides are pinned. That can leave one cell's modulus a fifth too high. The moduli are Voigt's averages, an upper bound. Neighbours are counted within 0.4 Å of the sum of their covalent radii but not across four-membered rings, and their means are over the atoms other than hydrogen. The mean bond length averages each kind of bond's median, and leaves out bonds to hydrogen. The formation energy is from the elements' crystals and molecules, whose runs had their own cutoff and k-meshes, with no correction. The electrons' responses are plain r²SCAN's. The spectrum is of independent electrons on a finer mesh, with the empty bands raised by HSE06's shift. The index is at 633 nm, from ε∞ in a finite field, with that spectrum's dispersion. A defect's absorption can pull a cell's index below √ε∞.", "check_against_measurements": {"summary": "Against measurements on deposited films, at their measured densities, this method's mean error, and its root-mean-square error in a change, were: Young's modulus 15% high and 31% (9 cases, and 4 with no value); index 31% high and 76% (10 cases, and 7 with no value); dielectric constant κ 4% low and 23% (13 cases, and 1 with no value). Over amorphous materials of all sorts, they were 1% high and 2% for 50 bond lengths, and 1% high and 13% for 53 coordination numbers. The index did no better than predicting no change. No formation energy or thermal conductivity was compared.", "properties": {"Young's modulus": {"bar": "missed, with an error in a change of 31%, against a bar of 22% and 143% for predicting no change", "least_change_taken_as_resolved": "37%"}, "dielectric constant κ": {"bar": "missed, with an error in a change of 23%, against a bar of 15% and 40% for predicting no change", "least_change_taken_as_resolved": "27%"}, "mean bond length": {"bar": "missed, with an error in a change of 2.7% among films, against a bar of 2% and 22% for predicting no change", "least_change_taken_as_resolved": "4%"}, "mean coordination number": {"bar": "missed, with an error in a change of 13% (15% among films), against a bar of 10% and 69% for predicting no change", "least_change_taken_as_resolved": "17%"}}, "failed": {"refractive index": "an error in a change of 76%, against a bar of 3.5% and 18% for predicting no change"}}, "atoms_in_the_cell": {"C": 81, "N": 8, "Si": 8}, "density_g_per_cm3": 2.709, "youngs_modulus_gpa": 375.014, "mean_coordination": 3.299, "mean_bond_length_angstrom": 1.518, "formation_energy_ev_per_atom": 0.408, "pressure_gpa": 6.957, "bulk_modulus_gpa": 237.019, "shear_modulus_gpa": 151.668, "hse06_gap_between_levels_at_gamma_ev": 0.535, "failures": ["It gave no response to a field. Its ε∞ was very uneven or far too large, as a level in the gap can make it, and is left out."], "structure_from_the_learned_potential": {"cubic_cell_side_angstrom": 9.294, "positions_angstrom": {"C": [[0.419, 2.438, 7.448], [0.129, 1.04, 7.027], [6.813, 8.429, 3.721], [6.101, 8.598, 0.106], [2.312, 7.368, 7.161], [5.817, 7.099, 1.857], [7.603, 1.213, 5.269], [6.427, 7.293, 4.617], [4.581, 4.668, 5.829], [7.778, 2.59, 4.956], [6.915, 1.176, 1.618], [1.945, 0.438, 8.499], [4.923, 0.714, 7.534], [7.203, 1.431, 2.988], [1.769, 7.381, 8.556], [4.815, 6.462, 2.629], [6.68, 7.677, 6.009], [3.716, 0.61, 1.234], [4.517, 0.329, 6.234], [4.659, 3.004, 3.69], [7.102, 2.179, 0.641], [0.931, 7.94, 7.348], [4.939, 5.197, 4.637], [7.236, 6.212, 7.728], [8.447, 5.982, 6.803], [8.146, 3.783, 5.719], [3.998, 0.306, 3.774], [7.15, 0.817, 7.801], [1.588, 5.024, 7.24], [4.396, 3.059, 7.477], [4.463, 1.898, 8.202], [4.125, 2.95, 1.276], [4.05, 0.98, 2.555], [8.296, 6.132, 0.58], [6.633, 8.151, 2.33], [4.733, 4.994, 2.343], [2.389, 6.225, 5.105], [2.346, 1.749, 8.824], [7.455, 1.894, 8.568], [5.886, 7.069, 0.376], [7.203, 0.473, 4.066], [4.347, 5.043, 9.212], [7.689, 2.676, 3.508], [7.968, 8.328, 6.3], [3.688, 7.264, 4.821], [2.347, 8.582, 9.151], [4.633, 2.392, 4.956], [4.367, 0.996, 5.009], [4.952, 6.618, 4.216], [1.685, 2.766, 8.181], [8.481, 3.847, 9.289], [8.893, 3.614, 6.971], [4.839, 6.299, 8.917], [6.015, 9.291, 8.178], [8.397, 2.932, 8.214], [6.63, 9.136, 1.269], [4.322, 2.352, 2.52], [0.117, 5.016, 7.438], [3.709, 1.839, 0.284], [2.268, 4.073, 8.01], [1.524, 0.839, 4.445], [7.577, 3.477, 0.953], [3.97, 5.419, 6.926], [1.834, 8.876, 4.459], [4.616, 3.272, 6.072], [9.192, 5.107, 9.148], [7.284, 5.928, 4.437], [9.053, 7.423, 6.536], [2.49, 5.976, 6.597], [7.919, 5.192, 5.518], [4.885, 4.348, 3.542], [4.809, 6.633, 7.463], [0.304, 0.322, 1.717], [0.974, 0.118, 7.522], [8.039, 0.539, 6.539], [4.417, 4.327, 1.158], [3.78, 4.346, 8.008], [7.198, 6.395, 9.129], [3.182, 8.669, 0.951], [6.221, 6.779, 7.011], [3.16, 8.341, 3.868]], "N": [[0.374, 4.129, 2.585], [9.263, 8.489, 1.523], [0.682, 1.489, 1.777], [0.296, 6.748, 3.419], [1.238, 2.021, 4.431], [7.383, 5.66, 3.147], [2.284, 5.073, 4.354], [2.131, 6.091, 1.684]], "Si": [[7.921, 4.177, 2.545], [0.365, 2.532, 3.057], [0.864, 7.392, 4.842], [1.604, 5.744, 0.121], [8.426, 7.09, 2.191], [3.179, 7.373, 2.197], [3.911, 7.964, 6.503], [1.332, 5.402, 3.06]]}}, "structure_relaxed_by_dft": {"cubic_cell_side_angstrom": 9.294, "positions_angstrom": {"C": [[0.41, 2.444, 7.449], [0.123, 1.039, 7.015], [6.825, 8.452, 3.71], [6.144, 8.577, 0.075], [2.314, 7.365, 7.161], [5.844, 7.101, 1.851], [7.61, 1.23, 5.24], [6.422, 7.338, 4.617], [4.608, 4.666, 5.844], [7.805, 2.62, 4.933], [6.91, 1.184, 1.59], [1.935, 0.444, 8.517], [4.851, 0.71, 7.54], [7.191, 1.45, 2.969], [1.754, 7.397, 8.546], [4.828, 6.469, 2.642], [6.681, 7.684, 6.019], [3.716, 0.596, 1.249], [4.482, 0.33, 6.254], [4.673, 3.002, 3.708], [7.058, 2.18, 0.615], [0.92, 7.941, 7.368], [4.973, 5.206, 4.658], [7.227, 6.168, 7.736], [8.436, 5.967, 6.816], [8.176, 3.794, 5.689], [3.975, 0.305, 3.798], [7.125, 0.821, 7.77], [1.59, 5.035, 7.278], [4.425, 3.07, 7.508], [4.459, 1.906, 8.23], [4.109, 2.951, 1.292], [4.046, 0.974, 2.567], [8.298, 6.114, 0.584], [6.639, 8.163, 2.318], [4.756, 4.999, 2.358], [2.409, 6.21, 5.109], [2.341, 1.751, 8.848], [7.428, 1.895, 8.536], [5.899, 7.063, 0.366], [7.191, 0.507, 4.044], [4.363, 5.043, 9.23], [7.702, 2.69, 3.484], [7.974, 8.325, 6.288], [3.664, 7.258, 4.833], [2.345, 8.587, 9.157], [4.64, 2.389, 4.975], [4.317, 0.998, 5.017], [4.946, 6.63, 4.222], [1.689, 2.763, 8.177], [8.435, 3.839, 9.279], [8.898, 3.618, 6.963], [4.851, 6.296, 8.925], [5.984, 0.002, 8.179], [8.393, 2.921, 8.201], [6.66, 9.135, 1.241], [4.309, 2.352, 2.539], [0.107, 5.006, 7.453], [3.688, 1.843, 0.305], [2.279, 4.045, 7.997], [1.521, 0.842, 4.473], [7.515, 3.503, 0.924], [3.971, 5.412, 6.936], [1.793, 8.864, 4.446], [4.657, 3.267, 6.1], [9.165, 5.09, 9.147], [7.313, 5.967, 4.459], [9.044, 7.398, 6.564], [2.502, 5.962, 6.597], [7.927, 5.219, 5.517], [4.92, 4.349, 3.562], [4.818, 6.602, 7.461], [0.319, 0.315, 1.709], [0.955, 0.121, 7.536], [8.043, 0.542, 6.496], [4.418, 4.333, 1.176], [3.789, 4.347, 8.025], [7.191, 6.386, 9.126], [3.2, 8.652, 0.946], [6.231, 6.743, 7.003], [3.13, 8.337, 3.893]], "N": [[0.375, 4.117, 2.563], [9.238, 8.491, 1.502], [0.71, 1.477, 1.799], [0.348, 6.753, 3.374], [1.27, 2.041, 4.468], [7.413, 5.698, 3.15], [2.319, 5.09, 4.308], [2.155, 6.046, 1.632]], "Si": [[7.911, 4.207, 2.512], [0.373, 2.528, 3.075], [0.842, 7.362, 4.852], [1.55, 5.773, 0.096], [8.429, 7.074, 2.199], [3.176, 7.347, 2.197], [3.924, 7.949, 6.527], [1.356, 5.383, 3.021]]}}, "run_times": ["melt and quenches on learned NEPs in LAMMPS, and an anneal on PET-MAD-S 1.6, 6 runs (97 to 104 atoms): 4,997 to 5,480 s each on 4 vCPUs (AMD EPYC).", "r²SCAN+rVV10 relaxation in VASP, 3 runs (97 to 104 atoms): 425 to 1,344 s each on 16 vCPUs (AMD EPYC).", "r²SCAN response to a field in VASP, with no result: 48 s on 16 vCPUs (AMD EPYC).", "r²SCAN+rVV10 elastic constants in VASP, 3 runs (97 to 104 atoms): 599 to 1,023 s each on 16 vCPUs (AMD EPYC).", "HSE06 levels in VASP, 2 runs (97 to 104 atoms): 71 to 227 s each on 16 vCPUs (AMD EPYC).", "r²SCAN optical spectrum in VASP, 2 runs (97 to 104 atoms): 265 to 329 s each on 16 vCPUs (AMD EPYC).", "r²SCAN response to a field in VASP (97 atoms): 2,366 s on 16 vCPUs (AMD EPYC).", "r²SCAN+rVV10 force constants in VASP (97 atoms): 438 s on 16 vCPUs (AMD EPYC)."]}